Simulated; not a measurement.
{"formula": "HfMn2Ga4", "space_group": "I4/mmm", "property": "orbital make-up of the electronic states", "method": {"name": "r²SCAN, with Löwdin's projections of the states", "program": "our DFT code", "known_error": "In our tests on 61 crystals, our DFT code and VASP agreed within 0.05 eV on a centre and 1 point on a share nine times in ten, but another choice of orbitals often changes a share by 10 to 60% of itself, and typically moves a centre by 0.1 eV, or by 0.3 for an early metal's d and 0.7 for a metal's p."}, "notes": ["Our DFT code projects the states on free atoms' orbitals, made orthogonal by Löwdin's method, and our own script averages over energy, so counts and shares are approximate.", "A shell's centre is the mean energy of the middle 80% of its filled states, over all its element's atoms, and its marks are the means around their 10% and 90% points. Its count includes its share of the bonds, so a formally empty shell has one too.", "Energies are from the Fermi level, and states are counted down to −12 eV, or −17 for Hf 5d, Ga 4s and Ga 4p. A shell may have gaps between its marks, so its centre is a mean and needn't be a level. Weight in a distant band can pull a mark far out, and the centre too.", "Densities of states are of both spins, and are converged to about 5%, except beside narrow peaks and in dips. Those at the Fermi level are averaged over about 0.1 eV, so beside a steep edge they take in its tail.", "The rest of the states lies in shells that aren't named, such as most elements' outer s, or in no orbital, as between the atoms. Most metals' empty p shells aren't projected on, so their neighbours' counts and shares take in part of that weight.", "These states are calculated without spin–orbit coupling, which would split Hf 5d.", "The remaining notes are on the crystal's structure and ground state.", "r²SCAN can give a metal moments that are too large, or that the real one lacks, and can choose the wrong order."], "caution": "The crystal's structure or ground state is in some doubt; see the notes after the results.", "values": {"filled_shells": {"Hf 5d": {"electrons_per_atom": 3.2, "centre_eV": -2.33, "lower_mark_eV": -7.1, "upper_mark_eV": -0.3}, "Mn 3d": {"electrons_per_atom": 5.7, "centre_eV": -2.45, "lower_mark_eV": -4.3, "upper_mark_eV": -0.7}, "Ga 4s": {"electrons_per_atom": 1.0, "centre_eV": -7.34, "lower_mark_eV": -10.5, "upper_mark_eV": -2.6}, "Ga 4p": {"electrons_per_atom": 2.4, "centre_eV": -3.93, "lower_mark_eV": -8.6, "upper_mark_eV": -0.9}}, "states_at_the_fermi_level_per_eV_per_atom": 0.37, "mean_states_per_eV_per_atom_in_ranges_from_the_fermi_level": {"−1.5 to 0 eV": 0.57, "−0.3 to 0 eV": 0.45, "0 to 0.3 eV": 0.3, "0 to 1.5 eV": 0.42}, "shares_at_the_fermi_level_percent": {"Mn 3d": 42, "Hf 5d": 29, "Ga 4p": 21, "Ga 4s": 4, "the rest": 5}, "states_at_the_fermi_level_per_eV_per_atom_of_its_element": {"Hf 5d": 0.74, "Mn 3d": 0.53, "Ga 4s": 0.024, "Ga 4p": 0.13}}, "structure": {"cell": {"a": 6.427, "c": 5.191}, "sites": [["Hf", "2a", 0, 0, 0], ["Mn", "4d", 0, 0.5, 0.25], ["Ga", "8h", 0.3039, 0.3039, 0]], "relaxed_in": "r²SCAN", "starting_structure": "a calculated one from the Alexandria database"}, "ground_state": {"method": "r²SCAN", "program": "our DFT code", "energy_above_hull_meV_per_atom": 55, "magnetic_order": "antiferromagnetic"}, "notes_on_the_results": {"notes": ["Within 1.5 eV of the Fermi level the density of states, per eV and atom and averaged over about 0.1 eV, is highest (0.73) at −0.70 eV. Within 1.5 eV of the Fermi level it is lowest (0.27) at +0.25 eV.", "The remaining notes are on the crystal's structure and ground state.", "In its magnetic order, a distortion strains the crystal by up to 0.5% and shifts atoms by up to 0.01 Å, which is averaged out in the structure that is given."]}, "run_times": {"this_property": ["Our DFT code, r²SCAN single point with density of states (14 atoms, 256 k-points, 1,800-point k-mesh for the density of states, spin-polarised): 2.1 min on 16 vCPUs (Intel Xeon)."]}}